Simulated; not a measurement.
{"formula": "Tm2Cu2In", "space_group": "P4/mbm", "property": "surface energy and work function", "of": {"face": "(1 0 0)", "termination": "Tm, with Cu at 0.37 Å beneath it as cut"}, "method": {"name": "r²SCAN on a slab", "program": "our DFT code", "known_error": "In our r²SCAN tests, work functions were 0.2 eV too low on average and up to 0.7 (37 faces of 16 crystals), and five elements' mean surface energies within 21% of measurement; compounds' are untested."}, "notes": ["The surface stress is rough: in our test on one face of a metal, it went from 0.8 to 1.9 N/m with the mesh and the thickness.", "The cut breaks 14.8 Tm–Cu (2.84 Å), 14.8 Tm–In (3.30 Å) and 7.4 Cu–In (2.94 Å) bonds per nm², for the two new faces together.", "The slab is bare and stoichiometric. A learned potential (PET-OMat) chose its cut and starting positions, from which r²SCAN relaxed it. A reconstruction may have been missed, and no other thickness was tried.", "The remaining notes are on the crystal's structure and ground state.", "Tm is calculated as trivalent, with its 4f electrons held in the core, so their moment and levels are left out. Its PAW file is pslibrary's, regenerated with an added f projector that was set by agreement with VASP."], "structure": {"cell": {"a": 7.397, "c": 3.656}, "sites": [["Tm", "4g", 0.1709, 0.6709, 0], ["Cu", "4h", 0.3791, 0.8791, 0.5], ["In", "2b", 0, 0, 0.5]], "relaxed_in": "r²SCAN", "starting_structure": "a calculated one from the Materials Project", "slab": {"atoms": 20, "thickness_A": 14.8, "surface_cell": {"a": 3.66, "b": 7.4, "gamma": 90.0}}}, "values": {"surface_energy_J_per_m2": 1.47, "work_function_eV": 3.28, "tensile_surface_stress_averaged_over_directions_N_per_m": 0.9, "outer_atoms_move_out_from_slab_middle_A": {"Tm": -0.15}}, "ground_state": {"method": "r²SCAN", "program": "our DFT code", "energy_above_hull_meV_per_atom": 0, "magnetic_order_without_4f_moments": "none"}, "run_times": {"this_property": ["The learned potential PET-OMat, first guess at the structure, which DFT may not use (10 atoms): 8 s on 4 vCPUs (Intel Xeon).", "The learned potential PET-OMat, screening and relaxations of candidate slabs, 3 runs (at most 112 atoms): from 38 s (1 face) to 3.9 min (10 faces) on 16 vCPUs (Intel Xeon), summing to 5.4 min.", "Our DFT code, r²SCAN relaxation in a fixed cell, 5 runs (cell with vacuum): from 31 s (20 atoms, 50 k-points, 4 steps) to 4.2 min (60 atoms, 20 k-points, 6 steps) on 16 vCPUs (AMD EPYC), summing to 8.2 min.", "Our DFT code, r²SCAN single point, 9 runs: from 17 s (10 atoms, 1,080 k-points) to 3.8 min (60 atoms, 45 k-points, cell with vacuum) on 16 vCPUs (AMD EPYC), summing to 10 min.", "Together these used 6.3 vCPU-hours.", "These runs were for 5 cuts of its faces together."]}}